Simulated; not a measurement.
{"formula": "SrPd2Bi2", "space_group": "P4/nmm", "property": "phonon spectrum", "method": {"name": "harmonic phonons by finite displacements in r²SCAN+rVV10", "program": "Our DFT code for the forces and phonopy 4.13 for the interpolation, with our own scripts for the force constants and sums", "known_error": "In our tests of r²SCAN, 11 of 136 crystals with a measured structure had an imaginary mode, and in 7 crystals whose lowest mode was at 20i to 73i cm⁻¹, VASP's lay within 9 cm⁻¹ of it."}, "notes": ["The force constants are from frozen waves at 8 distinct wavevectors, on a superlattice that is at least 13 Å across.", "The electrons are smeared by 0.15 eV, which weakens any anomaly that comes from the Fermi surface.", "The zone's boundary is listed only where a wave doubles the cell.", "In a metal an imaginary mode can depend on the functional: in our test on a compound without moments, one of about 70i cm⁻¹ in r²SCAN was a real 75 in PBEsol.", "The k-points can move a metal's low modes far: in our tests a denser mesh raised one by half in one metal, and made a large imaginary one real in another.", "The dispersion's lines are in the reciprocal axes of the conventional cell, and run from Γ up to the wave that doubles the primitive cell. A point with * is interpolated, which is least sure for the lowest branches, and can make a real mode imaginary.", "A negative frequency is an imaginary one.", "The vibrations are calculated without spin–orbit coupling, which can shift them with such heavy atoms.", "The remaining notes are on the crystal's structure and ground state.", "A real form can lie above another if it is made at high pressure or temperature. DFT can also misrank two forms, as r²SCAN puts rutile above anatase, and hcp Co above bcc."], "caution": "Some of these results are doubtful; see the notes after them.", "structure": {"origin_choice": 2, "cell": {"a": 4.817, "c": 10.844}, "sites": [["Sr", "2c", 0.25, 0.25, 0.2371], ["Pd", "2a", 0.75, 0.25, 0], ["Pd", "2c", 0.25, 0.25, 0.6288], ["Bi", "2b", 0.75, 0.25, 0.5], ["Bi", "2c", 0.25, 0.25, 0.8762]], "relaxed_in": "r²SCAN+rVV10", "starting_structure": "a calculated one from the Materials Project"}, "values": {"has_imaginary_modes": true, "most_imaginary_frequency_cm-1": -37, "most_imaginary_at": "Γ", "highest_frequency_cm-1": 165, "optical_frequencies_at_gamma_cm-1": [-37, -37, 30, 30, 49, 49, 76, 80, 80, 84, 86, 88, 88, 94, 94, 96, 129, 129, 129, 137, 137, 137, 137, 141, 141, 162, 162], "frequencies_at_zone_boundary_cm-1": {"Z": [-37, -37, 20, 20, 21, 21, 48, 50, 50, 50, 73, 82, 82, 83, 87, 87, 93, 96, 116, 123, 129, 129, 137, 137, 138, 138, 141, 141, 160, 162], "X": [21, 21, 35, 35, 47, 47, 55, 55, 77, 77, 82, 82, 83, 83, 91, 91, 101, 101, 120, 120, 122, 122, 126, 126, 136, 136, 138, 138, 165, 165], "R": [22, 22, 33, 33, 47, 47, 60, 60, 71, 71, 82, 82, 83, 83, 92, 92, 101, 101, 120, 120, 120, 120, 127, 127, 136, 136, 138, 138, 165, 165], "A": [29, 29, 34, 34, 47, 47, 76, 76, 77, 77, 83, 83, 84, 84, 100, 100, 104, 104, 108, 108, 110, 110, 122, 122, 128, 128, 128, 128, 164, 164], "M": [31, 31, 33, 33, 48, 48, 75, 75, 77, 77, 84, 84, 87, 87, 100, 100, 104, 104, 110, 110, 110, 110, 120, 120, 128, 128, 129, 129, 163, 163]}, "dispersion_cm-1": {"(ζ, 0, 0)": {"ζ = 0": [-37, -37, 0, 0, 0, 30, 30, 49, 49, 76, 80, 80, 84, 86, 88, 88, 93, 94, 96, 129, 129, 129, 137, 137, 137, 137, 141, 141, 162, 162], "ζ = 1/4*": [-29, 14, 23, 34, 36, 38, 50, 50, 60, 71, 77, 82, 83, 87, 89, 90, 97, 97, 106, 125, 127, 130, 132, 133, 135, 137, 137, 141, 164, 164], "ζ = 1/2": [21, 21, 35, 35, 47, 47, 55, 55, 77, 77, 82, 82, 83, 83, 91, 91, 101, 101, 120, 120, 122, 122, 126, 126, 136, 136, 138, 138, 165, 165]}, "(ζ, ζ, 0)": {"ζ = 0": [-37, -37, 0, 0, 0, 30, 30, 49, 49, 76, 80, 80, 84, 86, 88, 88, 93, 94, 96, 129, 129, 129, 137, 137, 137, 137, 141, 141, 162, 162], "ζ = 1/4": [-16, 26, 34, 36, 41, 47, 53, 62, 69, 73, 82, 85, 85, 86, 86, 89, 99, 102, 104, 123, 124, 129, 130, 131, 131, 132, 132, 137, 164, 164], "ζ = 1/2": [31, 31, 33, 33, 48, 48, 75, 75, 77, 77, 84, 84, 87, 87, 100, 100, 104, 104, 110, 110, 110, 110, 120, 120, 128, 128, 129, 129, 163, 163]}, "(0, 0, ζ)": {"ζ = 0": [-37, -37, 0, 0, 0, 30, 30, 49, 49, 76, 80, 80, 84, 86, 88, 88, 93, 94, 96, 129, 129, 129, 137, 137, 137, 137, 141, 141, 162, 162], "ζ = 1/4*": [-37, -37, 11, 11, 25, 27, 27, 49, 49, 70, 74, 81, 81, 84, 88, 88, 92, 96, 107, 127, 129, 129, 137, 137, 137, 137, 141, 141, 161, 162], "ζ = 1/2": [-37, -37, 20, 20, 21, 21, 48, 50, 50, 50, 73, 82, 82, 83, 87, 87, 93, 96, 116, 123, 129, 129, 137, 137, 138, 138, 141, 141, 160, 162]}}, "density_of_states": {"bin_width_cm-1": 10, "percent_of_modes": [0, 1, 6, 6, 5, 4, 4, 6, 15, 8, 4, 5, 12, 14, 1, 0, 7], "percent_imaginary": 2.2}, "mean_frequency_cm-1": null, "zero_point_energy_meV_per_atom": null, "vibrational_entropy_J_per_K_mol_atoms": null, "isochoric_heat_capacity_J_per_K_mol_atoms": null}, "ground_state": {"method": "r²SCAN+rVV10", "program": "our DFT code", "energy_above_hull_meV_per_atom": 6, "magnetic_order": "none"}, "notes_on_the_results": {"notes": ["The imaginary modes weren't calculated again with more k-points, although too few can make one where the bands are steep.", "There are imaginary modes at 4 of the 8 wavevectors that were calculated. The lowest calculated mode is 37i cm⁻¹ at Γ. It has 50% of its kinetic energy on Pd and 48% on Bi, and moves the atoms mostly perpendicular to c. Pd moves furthest. So the crystal, as calculated, would distort at 0 K, unless zero-point motion prevents it. Heat can make such a structure stable, which harmonic phonons can't show.", "The sums over the modes don't count as values, since they need every mode to be real. With every imaginary mode, which is 2.2% of all, taken as a real one of the same size, the sums over the zone give a mean frequency of 92 cm⁻¹, a zero-point energy of 17.1 meV per atom, and at 298 K an entropy of 48.9 and a heat capacity of 24.5 J/(K·mol of atoms). The lowest gap in the spectrum runs from 141 to 160 cm⁻¹.", "The remaining notes are on the crystal's structure and ground state.", "The crystal lies 6 meV per atom above another structure of this formula, one from the Materials Project in space group P2_1/m."]}, "run_times": {"this_property": ["Our DFT code, r²SCAN+rVV10 single point, 42 runs: from 28 s (10 atoms, 512 k-points) to 22 min (40 atoms, 128 k-points) on 16 vCPUs, summing to 2.9 h.", "phonopy, phonon spectrum and thermal properties from given force constants (10 atoms): 2 s on 4 vCPUs (AMD EPYC).", "phonopy, phonon density of states from given force constants (10 atoms): 2 s on 4 vCPUs (AMD EPYC).", "phonopy, phonon dispersion from given force constants (10 atoms): 2 s on 4 vCPUs (AMD EPYC).", "Together these used 46 vCPU-hours."]}}